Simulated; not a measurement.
{"formula": "Na2Au2ThTe4", "space_group": "C2/m", "property": "effective masses", "method": {"name": "r²SCAN+rVV10 without spin–orbit coupling or phonons, as the bare bands' conductivity masses, averaged over each edge's carriers at 300 K", "program": "The DFT code and BoltzTraP2 26.3.1", "known_error": "We have no test on the bands of thorium, whose masses depend strongly on the functional."}, "notes": ["A carrier's mass is the harmonic mean over directions.", "The distance to the next band is the least at one k-point, among the states within 0.1 eV of the edge.", "In reality an actinide's 5f bands are much changed by spin–orbit coupling and by correlation, which are left out, so the figures for any edge that is made of them are only a rough guide.", "The remaining notes are on the crystal's structure and ground state.", "Without spin–orbit coupling, a narrow gap in r²SCAN+rVV10 of a compound of Sb, Te, Hg or Tl can be too wide as well as too narrow."], "values": {"electron_mass_mₑ": 0.49, "electron_masses_by_direction_mₑ": {"along b": 0.36, "at 18° from [10−1]": 0.47, "at 18° from [101]": 0.87}, "electron_density_of_states_mass_mₑ": 0.5, "effective_density_of_conduction_states_at_300_K_per_cm3": 8.7e+18, "conduction_bottom_at": "Γ", "distance_to_the_next_conduction_band_eV": 0.47, "hole_mass_mₑ": 0.33, "hole_masses_by_direction_mₑ": {"along b": 0.13, "at 10° from c": 1.4, "at 10° from the normal to the bc plane": 2.3}, "hole_density_of_states_mass_mₑ": 0.68, "effective_density_of_valence_states_at_300_K_per_cm3": 1.4e+19, "valence_top_at": "Γ", "distance_to_the_next_valence_band_eV": 0.65}, "structure": {"cell": {"a": 15.516, "b": 4.397, "c": 8.19, "beta": 112.93}, "sites": [["Na", "4i", 0.1296, 0, 0.5805], ["Au", "4i", 0.3174, 0, 0.9759], ["Th", "2a", 0, 0, 0], ["Te", "4i", 0.2143, 0, 0.245], ["Te", "4i", 0.4863, 0, 0.2627]], "relaxed_in": "r²SCAN+rVV10", "starting_structure": "a calculated one from the Alexandria database"}, "ground_state": {"method": "r²SCAN+rVV10", "program": "dft", "energy_above_hull_meV_per_atom": 58, "magnetic_order": "none"}, "run_times": {"this_property": ["r²SCAN+rVV10 single point with band energies, 6 runs (9 atoms, 96 k-points): from 8 s (bands at 249 k-points) to 22 s (bands at 320 k-points) on 16 vCPUs, summing to 88 s.", "BoltzTraP2, band interpolation and Boltzmann transport (9 atoms, 2 bands, 678 irreducible k-points): 30 s on 4 vCPUs (AMD EPYC).", "Together these used 25 vCPU-minutes."]}}